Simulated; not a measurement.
{"formula": "Ba4EuPt3O12", "space_group": "C2/m", "property": "magnetic ground state among collinear orders", "method": {"name": "r²SCAN", "program": "dft", "known_error": "On compounds whose moments are Eu's in our tests, it told rightly whether a magnet has a net moment or is an antiferromagnet in 40 of 65, gave a net moment to 25 of the 51 antiferromagnets, and gave moments to all 6 that have no magnetic order. Its competing phases and elements may have used any of our builds. Put on one zero, their energies agreed within 0.13 meV per atom in nine of ten, but about one magnetic run in fifty ended in another state."}, "notes": ["The moments are spins alone, and a site's is that within a sphere whose radius is about 0.4 of its atom's shortest bond.", "A label such as Pt1 counts that element's sites, in the structure's order.", "The values with spin–orbit coupling rest on a further run, with no atom moved and the spins started along c. All the others leave it out.", "The polarisation is averaged over about 0.1 eV.", "r²SCAN can make the volume of a compound of divalent Eu 5% too small. It also binds trivalent Eu too weakly, by about 0.6 eV for each Eu atom beyond its usual error, in our test against measurement.", "r²SCAN can choose the wrong magnetic order in a metal."], "caution": "Some of these results are doubtful; see the notes after them.", "structure": {"cell": {"a": 10.256, "b": 5.861, "c": 11.094, "beta": 113.63}, "sites": [["Ba", "4i", 0.1321, 0, 0.376], ["Ba", "4i", 0.2717, 0, 0.8581], ["Eu", "2a", 0, 0, 0], ["Pt", "2d", 0, 0.5, 0.5], ["Pt", "4i", 0.4337, 0, 0.2334], ["O", "4i", 0.241, 0, 0.093], ["O", "4i", 0.3762, 0, 0.6041], ["O", "8j", 0.0015, 0.2593, 0.8543], ["O", "8j", 0.1113, 0.2775, 0.6463]], "relaxed_in": "r²SCAN", "starting_structure": "a guess, made by putting other elements into another crystal's structure, and relaxing or resizing it with learned potentials"}, "values": {"magnetic_order": "ferromagnetic", "kind_of_order_is_decided_in_this_method": true, "net_moment_μB_per_formula_unit": 5.0, "magnetisation_T": 0.19, "site_moments_μB": {"Eu": 5.86, "Pt1": -0.03, "Pt2": -0.13, "O1": -0.09, "O3": -0.09}, "spin_polarisation_at_fermi_level_percent": 95, "whole_band_gap_of_the_insulating_spin_eV": 2.57, "with_spin_orbit": {"sizes_of_spin_moments_μB": {"Eu": 5.83}, "net_spin_moment_μB_per_formula_unit": 5.14}, "without_it_on_the_same_k_points": {"sizes_of_spin_moments_μB": {"Eu": 5.86}, "net_spin_moment_μB_per_formula_unit": 5.0}, "list_of_orders": [{"order": "parallel spins", "energy_meV_per_magnetic_atom": 0}, {"order": "spins opposed in none of the Eu–Eu pairs at 5.86 Å, none at 5.91 Å and all at 10.60 Å", "energy_meV_per_magnetic_atom": 4.2}, {"order": "spins opposed in half of the Eu–Eu pairs at 5.86 Å, 1/4 at 5.91 Å and 1/4 at 10.60 Å", "energy_meV_per_magnetic_atom": 12.3}, {"order": "spins opposed in all of the Eu–Eu pairs at 5.86 Å, half at 5.91 Å and half at 10.60 Å", "energy_meV_per_magnetic_atom": 18.7}]}, "ground_state": {"method": "r²SCAN", "program": "dft", "energy_above_hull_meV_per_atom": 3}, "notes_on_the_results": {"notes": ["By their coarse meshes of k-points, the list's energies can be several meV off.", "Its Eu has a moment of about 6 μB, which marks it as trivalent, or nearly so. The real trivalent ion has no moment in its ground state, since its orbital moment, which is left out here, cancels its spin. r²SCAN also puts its one empty majority-spin 4f level at or just above the Fermi level, which closes any real gap or makes it far too narrow.", "This is the lowest state found from 12 collinear starts. The list's distances and energies, per Eu, are from rougher runs with fewer k-points, on the structure relaxed from parallel spins. With the full k-points, and relaxed only where that promised a gain, the best other state lies 4.3 meV per Eu higher. The list leaves out further states, from +37 up.", "The ground state's Fermi level lies about 0.4 eV below a gap of about 2.1 eV, with 2 holes between them for every 20 atoms. It is a half-metal, with its gap in the minority spin. The polarisation's average reaches an edge of that gap, so the polarisation isn't a half-metal's 100% in the other spin, and the crystal may only be near one. r²SCAN puts europium's filled 4f states too high, which often closes a gap, and then makes its magnetic order and spin polarisation unreliable. In that functional the crystal's electrons nearly fill whole bands, so the real one may well be a semiconductor."]}}